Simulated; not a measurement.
{"material": "amorphous Zr₅₃Ta₃₅Y₁₂ oxide", "family": "amorphous high-κ oxides", "design": {"base": "Zr", "second": "Y", "second_percent": 12, "third": "Ta", "third_percent": 35, "fourth": null, "fourth_percent": 0, "nitrogen": 0}, "nominal_atomic_percent": {"O": 67.9, "Ta": 11.24, "Y": 3.85, "Zr": 17.01}, "method": "One cell of this glass, which learned potentials quenched from the melt and DFT then relaxed. One cell's values scatter about the glass's. Springs kept the hot anions from pairing. So fast a quench leaves more disorder than a real glass has, and the composition may really crystallise or unmix. VASP then calculated the cells in r²SCAN+rVV10 at one k-point, without spin. A cell counts as relaxed if no force is over 0.15 eV/Å. A learned potential proposes how the ions follow a strain or a field, and directions in which it slides are pinned. That can leave one cell's modulus a fifth too high. The moduli are Voigt's averages, an upper bound. Neighbours are counted within 1.32 times the cation's usual distance to its three nearest anions, and their means are over the cations. The mean bond length averages each kind of bond's median. The formation energy is from the elements' crystals and molecules, whose runs had their own cutoff and k-meshes, with no correction. The electrons' responses are plain r²SCAN's. The spectrum is of independent electrons on a finer mesh, with the empty bands raised by HSE06's shift. Tauc's line is fitted where α is 30,000 to 200,000 per cm, and no gap is given where it ends well below the cells' lowest transitions. The index is at 633 nm, from ε∞ in a finite field, with that spectrum's dispersion.", "check_against_measurements": {"summary": "Against measurements on dense films and bulk glasses of oxides and oxynitrides, this method's mean error, and its root-mean-square error in a change, were: density 1% low and 5% (45 cases); Young's modulus 18% low and 21% (29 cases); index 1% high and 3% (34 cases); dielectric constant κ 3% low and 37% (76 cases); Tauc gap 13% low and 23% (31 cases, and 1 with no value). Over amorphous materials of all sorts, they were 1% high and 2% for 50 bond lengths, and 1% high and 13% for 53 coordination numbers. No formation energy or thermal conductivity was compared.", "properties": {"density": {"bar": "met", "least_change_taken_as_resolved": "12%"}, "Young's modulus": {"bar": "missed, with an error in a change of 21% (23% among films), against a bar of 11% and 64% for predicting no change", "least_change_taken_as_resolved": "26%"}, "refractive index": {"bar": "missed, with an error in a change of 4.1% among films, against a bar of 3.5% and 19% for predicting no change", "least_change_taken_as_resolved": "7%"}, "dielectric constant κ": {"bar": "missed, with an error in a change of 37% (45% among films), against a bar of 15% and 90% for predicting no change", "least_change_taken_as_resolved": "57%"}, "Tauc gap": {"bar": "missed, with an error in a change of 23%, against a bar of 9% and 39% for predicting no change", "least_change_taken_as_resolved": "26%"}, "mean bond length": {"bar": "missed, with an error in a change of 2.7% among films, against a bar of 2% and 22% for predicting no change", "least_change_taken_as_resolved": "4%"}, "mean coordination number": {"bar": "missed, with an error in a change of 13% (15% among films), against a bar of 10% and 69% for predicting no change", "least_change_taken_as_resolved": "17%"}}}, "known_limit": "In the comparison with measurements, five of nine films with much La or Zr had a calculated κ of 1.6 to 1.8 times the measured one, though two of LaLuO₃ had a third too little. So a rise in κ that comes from adding either may not be real.", "atoms_in_the_cell": {"O": 70, "Ta": 12, "Y": 4, "Zr": 17}, "density_g_per_cm3": 6.311, "youngs_modulus_gpa": 107.759, "mean_coordination": 6.091, "mean_bond_length_angstrom": 2.088, "formation_energy_ev_per_atom": -3.438, "static_dielectric_constant": 17.861, "refractive_index": 2.113, "tauc_gap_ev": 4.962, "bulk_modulus_gpa": 84.28, "shear_modulus_gpa": 41.867, "electronic_dielectric_constant": 4.306, "hse06_gap_between_levels_at_gamma_ev": 4.593, "failures": [], "structure_from_the_learned_potential": {"cubic_cell_side_angstrom": 11.078, "positions_angstrom": {"O": [[6.547, 2.96, 8.835], [3.027, 8.041, 4.753], [9.923, 6.582, 2.737], [3.041, 4.922, 4.857], [4.952, 5.59, 0.771], [0.934, 3.579, 8.453], [9.077, 10.069, 6.746], [4.511, 0.281, 1.522], [6.839, 7.822, 0.572], [2.909, 2.401, 1.153], [2.326, 5.415, 1.814], [3.486, 8.613, 1.026], [9.523, 3.829, 3.67], [4.791, 0.456, 7.718], [8.037, 0.661, 8.99], [1.853, 5.022, 10.445], [7.02, 10.92, 0.58], [0.523, 1.918, 3.766], [3.319, 2.357, 4.028], [4.431, 5.616, 7.359], [9.133, 4.609, 6.184], [5.125, 1.612, 10.288], [10.89, 0.367, 8.664], [9.283, 8.017, 4.873], [0.586, 4.988, 6.161], [0.99, 7.61, 10.659], [1.94, 9.848, 10.1], [0.019, 2.481, 6.207], [1.899, 10.87, 1.417], [10.496, 4.373, 0.823], [0.904, 8.996, 6.688], [10.265, 1.555, 1.221], [0.835, 4.713, 3.687], [10.421, 8.71, 8.844], [10.933, 9.523, 1.65], [10.22, 5.967, 8.616], [5.229, 3.381, 1.71], [8.031, 7.414, 7.387], [5.845, 1.118, 3.633], [6.627, 4.935, 6.521], [6.113, 7.576, 5.833], [7.541, 5.074, 1.44], [4.453, 6.639, 3.223], [7.709, 2.686, 0.197], [7.011, 6.742, 3.22], [3.182, 9.286, 7.55], [7.033, 9.832, 4.713], [2.685, 1.624, 9.013], [5.577, 2.575, 6.483], [0.992, 9.768, 4.052], [5.747, 4.277, 4.039], [3.098, 3.325, 6.966], [8.736, 8.797, 2.462], [4.222, 10.133, 5.162], [9.211, 3.222, 8.367], [5.282, 7.788, 8.664], [8.27, 1.846, 2.991], [6.49, 9.776, 7.195], [4.815, 10.128, 10.032], [4.169, 4.101, 9.645], [8.062, 1.668, 5.924], [1.148, 7.59, 2.191], [2.073, 6.718, 8.222], [9.753, 10.992, 3.737], [8.167, 9.204, 9.559], [1.97, 0.468, 6.238], [5.773, 9.324, 2.666], [0.517, 7.18, 4.521], [7.182, 5.912, 9.159], [9.445, 6.844, 0.201]], "Ta": [[10.652, 8.472, 3.35], [6.181, 6.52, 7.561], [4.897, 9.635, 8.222], [9.336, 10.339, 8.563], [5.803, 5.378, 2.551], [6.957, 1.229, 10.408], [2.197, 9.743, 5.601], [7.943, 8.732, 5.959], [1.647, 9.017, 0.778], [8.212, 7.141, 1.711], [4.464, 1.842, 2.594], [10.478, 4.422, 7.631]], "Y": [[7.643, 10.829, 2.783], [3.136, 0.604, 10.879], [5.902, 0.47, 5.74], [6.416, 4.459, 10.576]], "Zr": [[9.158, 3.208, 1.675], [7.659, 3.25, 7.099], [3.34, 4.247, 0.556], [1.391, 8.482, 8.607], [1.613, 3.299, 4.899], [4.537, 2.336, 8.331], [9.568, 1.878, 4.555], [4.71, 4.275, 5.766], [1.119, 1.546, 7.735], [2.286, 6.379, 3.68], [8.88, 7.312, 9.402], [5.388, 9.266, 0.767], [10.272, 5.509, 4.614], [5.03, 8.423, 4.281], [0.255, 0.447, 2.402], [2.589, 4.897, 8.48], [0.56, 5.934, 0.752]]}}, "structure_relaxed_by_dft": {"cubic_cell_side_angstrom": 11.1, "positions_angstrom": {"O": [[6.567, 2.947, 8.865], [3.019, 8.08, 4.726], [9.908, 6.591, 2.765], [3.055, 4.941, 4.872], [4.956, 5.597, 0.778], [0.943, 3.576, 8.464], [9.086, 10.113, 6.762], [4.519, 0.279, 1.511], [6.851, 7.852, 0.584], [2.927, 2.4, 1.171], [2.319, 5.418, 1.806], [3.492, 8.645, 1.045], [9.566, 3.824, 3.667], [4.798, 0.458, 7.727], [8.064, 0.659, 9.006], [1.858, 5.032, 10.457], [7.028, 10.956, 0.579], [0.55, 1.92, 3.794], [3.351, 2.383, 4.046], [4.449, 5.608, 7.385], [9.159, 4.613, 6.192], [5.123, 1.611, 10.303], [10.927, 0.345, 8.693], [9.316, 8.086, 4.894], [0.598, 4.98, 6.174], [0.991, 7.632, 10.669], [1.952, 9.863, 10.127], [0.017, 2.482, 6.228], [1.901, 10.889, 1.419], [10.496, 4.388, 0.817], [0.903, 9.001, 6.702], [10.292, 1.558, 1.261], [0.854, 4.714, 3.696], [10.432, 8.704, 8.826], [10.967, 9.543, 1.674], [10.252, 5.959, 8.667], [5.24, 3.395, 1.697], [8.041, 7.438, 7.413], [5.848, 1.115, 3.629], [6.642, 4.946, 6.515], [6.136, 7.599, 5.846], [7.55, 5.101, 1.455], [4.458, 6.643, 3.242], [7.721, 2.691, 0.196], [7.008, 6.781, 3.225], [3.183, 9.299, 7.557], [7.048, 9.862, 4.717], [2.685, 1.616, 9.019], [5.598, 2.584, 6.504], [0.978, 9.784, 4.066], [5.752, 4.275, 4.038], [3.108, 3.326, 6.975], [8.764, 8.825, 2.474], [4.242, 10.138, 5.207], [9.235, 3.217, 8.366], [5.294, 7.81, 8.656], [8.263, 1.87, 3.001], [6.515, 9.808, 7.212], [4.826, 10.147, 10.043], [4.174, 4.094, 9.668], [8.079, 1.684, 5.927], [1.128, 7.587, 2.181], [2.075, 6.731, 8.235], [9.768, 11.063, 3.75], [8.207, 9.223, 9.615], [1.969, 0.465, 6.242], [5.771, 9.356, 2.677], [0.521, 7.175, 4.522], [7.188, 5.912, 9.168], [9.466, 6.868, 0.207]], "Ta": [[10.674, 8.484, 3.371], [6.202, 6.527, 7.57], [4.904, 9.656, 8.231], [9.361, 10.355, 8.584], [5.814, 5.396, 2.559], [6.964, 1.24, 10.411], [2.206, 9.749, 5.624], [7.948, 8.768, 5.984], [1.648, 9.029, 0.791], [8.228, 7.164, 1.722], [4.471, 1.853, 2.586], [10.505, 4.429, 7.648]], "Y": [[7.659, 10.866, 2.786], [3.136, 0.605, 10.898], [5.92, 0.479, 5.75], [6.423, 4.462, 10.601]], "Zr": [[9.165, 3.201, 1.676], [7.675, 3.26, 7.108], [3.345, 4.258, 0.556], [1.384, 8.496, 8.635], [1.632, 3.304, 4.921], [4.542, 2.334, 8.349], [9.592, 1.892, 4.568], [4.721, 4.278, 5.771], [1.117, 1.541, 7.747], [2.294, 6.381, 3.675], [8.895, 7.328, 9.423], [5.395, 9.307, 0.772], [10.306, 5.501, 4.61], [5.043, 8.448, 4.288], [0.277, 0.449, 2.436], [2.597, 4.909, 8.489], [0.55, 5.94, 0.72]]}}, "run_times": ["melt and quench on the learned potential PET-MAD-S 1.6 (with VASP's single points, to correct its pressure), 6 runs (96 to 103 atoms): 3,296 to 4,362 s each on 4 vCPUs (Intel Xeon).", "r²SCAN+rVV10 relaxation in VASP, 6 runs (96 to 103 atoms): 351 to 784 s each on 16 vCPUs (AMD EPYC, Intel Xeon).", "r²SCAN response to a field in VASP, 4 runs (96 to 103 atoms): 1,296 to 3,291 s each on 16 vCPUs (AMD EPYC, Intel Xeon).", "r²SCAN+rVV10 force constants in VASP, 4 runs (96 to 103 atoms): 428 to 856 s each on 16 vCPUs (AMD EPYC, Intel Xeon).", "r²SCAN+rVV10 elastic constants in VASP, 6 runs (96 to 103 atoms): 722 to 1,225 s each on 16 vCPUs (AMD EPYC, Intel Xeon).", "HSE06 levels in VASP, 4 runs (96 to 103 atoms): 195 to 379 s each on 16 vCPUs (AMD EPYC, Intel Xeon).", "r²SCAN optical spectrum in VASP, 4 runs (96 to 103 atoms): 574 to 1,093 s each on 16 vCPUs (AMD EPYC, Intel Xeon)."]}